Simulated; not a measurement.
{"formula": "FeSbO2F2", "space_group": "C2/c", "property": "lattice thermal conductivity", "of": {"temperature_K": 600}, "method": {"name": "the phonons' Boltzmann equation with three-phonon, four-phonon and isotope scattering but none by spins, and wave-like tunnelling between branches, on forces from r²SCAN+U", "program": "The DFT code, phono3py 4.13 and FourPhonon 1.3, with our own scripts for the force constants", "known_error": "In our test of r²SCAN near 300 K on 7 crystals with such strongly damped phonons, it was typically a factor of 1.4 from the measured value, and mostly too low. None of those was a metal or a magnet, or held hydrogen."}, "notes": ["The conductivity is a mean over directions, for the perfect lattice as it is at 0 K, whether or not that survives to this temperature.", "The force constants were fitted to the forces in 58 randomly displaced supercells, with Born charges found by perturbation theory with PBEsol+U, on the crystal as relaxed in that, with a U of 3.5 eV on Fe.", "The forces are those of the antiferromagnetic state that was calculated, at 0 K. Heat that the spins carry is left out, and so is their scattering of phonons. That scattering would lower the lattice's part, above all where the spins are disordered. In our test at 300 K, MnF₂, MnO and MnTe, and NiO and Fe₂O₃ with a U, came out at 0.7 to 1.4 times their measured conductivities, but Cr₂O₃ at 3.4 times.", "The strongest bonds set the cubic forces' share, which says little of a loosely held atom.", "The carriers' medians are weighted by the heat that each mode carries, and that of the free path needn't be the product of the other two. These medians follow whichever modes still carry the heat, so more scattering can raise them.", "Branches are counted from the lowest at each wavevector.", "The phonons' mesh has 810 wavevectors, and a listed mode's share of the heat is that of all its equivalent wavevectors together. The modes nearest Γ also stand for the longer waves that the mesh misses, so their shares, and those of the lowest frequencies, depend on the mesh.", "Tunnelling between branches is in the conductivity, and is left out of the shares of the heat and of the medians.", "The grains' walls are taken to scatter every phonon. The values by axis within one grain have the bulk crystal's tunnelling.", "The heat capacity and the diffusivity too are the vibrations' alone.", "Wavevectors q are in the reciprocal axes of the conventional cell.", "The values leave out spin–orbit coupling.", "The remaining notes are on the crystal's structure and ground state.", "In our tests on oxides, the gap in r²SCAN with a U missed measured ones by 0.5 eV on average, and was about as often too wide as too narrow.", "r²SCAN+U can choose the wrong magnetic order, or give one to a crystal that really has none."], "caution": "Some of these results are doubtful; see the notes after them.", "values": {"conductivity_W_per_m_K": 3.2, "conductivity_by_axis_W_per_m_K": {"a": 4.0, "b": 2.4, "c": 3.4}, "principal_conductivities_W_per_m_K": [2.4, 3.0, 4.2], "isotopically_pure_conductivity_W_per_m_K": 3.2, "conductivity_in_100_nm_grains_W_per_m_K": 2.6, "conductivity_by_axis_within_one_100_nm_grain_W_per_m_K": {"a": 3.4, "b": 1.9, "c": 2.8}, "frequency_below_which_heat_is_carried_in_100_nm_grains_cm-1": {"50%": 76, "90%": 320}, "percent_of_heat_by_the_lowest_three_branches_in_100_nm_grains": 58, "lattice_thermal_diffusivity_mm2_per_s": 1.1, "isochoric_heat_capacity_MJ_per_m3_K": 2.95, "heat_carriers": {"median_free_path_nm": 12, "median_speed_km_per_s": 2.7, "median_lifetime_ps": 4.3, "percent_of_heat_capacity_that_carries_half_the_heat": 1.0}, "frequency_below_which_heat_is_carried_cm-1": {"50%": 63, "90%": 287}, "percent_of_heat_by_frequency_cm-1": {"0 to 50": 41, "50 to 100": 26, "100 to 150": 10, "150 to 200": 8, "200 to 250": 4, "250 to 300": 3, "300 to 350": 2, "350 to 400": 1, "400 to 450": 1, "450 to 500": 1, "over 500": 4}, "percent_of_heat_by_branch": {"1": 23, "2": 21, "3": 24, "4": 3, "5": 3, "6": 1, "7 to 36": 26}, "modes_that_carry_the_most_heat": [{"branch": 3, "at": "q = (0, 1/9, 0)", "equivalent_wavevectors": 2, "frequency_cm-1": 33, "speed_km_per_s": 4.2, "lifetime_ps": 27, "percent_of_heat": 2.5}, {"branch": 3, "at": "q = (0, 0, 1/9)", "equivalent_wavevectors": 2, "frequency_cm-1": 34, "speed_km_per_s": 5.1, "lifetime_ps": 20, "percent_of_heat": 2.3}, {"branch": 3, "at": "q = (1/5, 0, 0)", "equivalent_wavevectors": 2, "frequency_cm-1": 36, "speed_km_per_s": 6.3, "lifetime_ps": 16, "percent_of_heat": 2.3}, {"branch": 1, "at": "q = (0, 1/9, 1/9)", "equivalent_wavevectors": 4, "frequency_cm-1": 26, "speed_km_per_s": 2.6, "lifetime_ps": 39, "percent_of_heat": 2.2}, {"branch": 3, "at": "q = (1/5, 1/9, 0)", "equivalent_wavevectors": 4, "frequency_cm-1": 48, "speed_km_per_s": 5.2, "lifetime_ps": 9.5, "percent_of_heat": 2.1}, {"branch": 1, "at": "q = (0, 0, 1/9)", "equivalent_wavevectors": 2, "frequency_cm-1": 21, "speed_km_per_s": 3.0, "lifetime_ps": 40, "percent_of_heat": 1.7}, {"branch": 1, "at": "q = (1/5, 0, 0)", "equivalent_wavevectors": 2, "frequency_cm-1": 16, "speed_km_per_s": 2.9, "lifetime_ps": 51, "percent_of_heat": 1.6}, {"branch": 2, "at": "q = (1/5, 0, 0)", "equivalent_wavevectors": 2, "frequency_cm-1": 18, "speed_km_per_s": 3.2, "lifetime_ps": 43, "percent_of_heat": 1.5}], "heat_capacity_weighted_anharmonic_linewidth_percent_of_frequency": 4.8, "cubic_forces_at_classical_thermal_displacements_percent_of_harmonic": 23, "four_phonon_percent_of_heat_carrying_phonons_scattering": 11, "tunnelling_percent_of_conductivity": 17}, "structure": {"cell": {"a": 11.918, "b": 4.987, "c": 5.514, "beta": 103.85}, "sites": [["Fe", "4c", 0.25, 0.25, 0], ["Sb", "4e", 0, 0.1835, 0.25], ["O", "8f", 0.0979, 0.0886, 0.9706], ["F", "8f", 0.1975, 0.4507, 0.6809]], "relaxed_in": "r²SCAN+U (U = 2.5 eV on Fe)", "starting_structure": "a measured one from the Crystallography Open Database"}, "ground_state": {"method": "r²SCAN+U", "program": "dft", "energy_above_hull_meV_per_atom": 0, "magnetic_order": "antiferromagnetic"}, "notes_on_the_results": {"notes": ["The direction of the lowest principal value lies along b.", "The conductivity would be 11% higher without four-phonon scattering, and unchanged in the relaxation-time approximation.", "Our own correction for the longest sound waves, which phono3py's mesh samples poorly, gives 10% of the conductivity.", "Tunnelling isn't calculated again for the mean values without four-phonon scattering, with one isotope of each element and in grains, but is held at 0.56 W/(m K).", "By the fitted force constants, the lowest optical mode at Γ is 94 cm⁻¹, moving the atoms mostly along c, with 42% of its kinetic energy on Sb, 30% on F and 25% on Fe; and the lowest mode of the waves that double the cell, at the zone-boundary point q = (1, 0, 0), is 62 cm⁻¹, moving the atoms mostly along c, with 83% of its kinetic energy on Sb.", "At 600 K its phonons are strongly damped. Heat then also shifts their frequencies, which is left out, and can change the value by a third or more.", "A separate calculation of its harmonic spectrum, by frozen waves, found no imaginary mode at its own wavevectors."]}, "run_times": {"this_property": ["Drawing of randomly displaced supercells: 1 s on 4 vCPUs (AMD EPYC).", "r²SCAN+U single point, 62 runs (spin-polarised): from 25 s (72 atoms, 8 k-points) to 2.0 min (120 atoms, 10 k-points) on 16 vCPUs (AMD EPYC), summing to 69 min.", "PBEsol+U single point (24 atoms, 32 k-points, spin-polarised): 13 s on 4 vCPUs (AMD EPYC).", "PBEsol+U single point (24 atoms, 140 k-points, spin-polarised): 14 s on 16 vCPUs (AMD EPYC).", "PBEsol+U relaxation (24 atoms, 32 k-points, spin-polarised, 6 steps): 14 s on 16 vCPUs (AMD EPYC).", "PBEsol+U single point with band energies, 3 runs (24 atoms, 140 k-points, spin-polarised): from 12 s (bands at 9 k-points) to 32 s (bands at 94 k-points) on 16 vCPUs (AMD EPYC), summing to 66 s.", "PBEsol+U DFPT permittivity and Born charges with their ground state (24 atoms, 80 k-points, 320-point k-mesh for the field's response in a reduced basis, spin-polarised): 6.7 min on 32 vCPUs (AMD EPYC).", "phono3py and FourPhonon, phonon Boltzmann transport with three-phonon scattering and randomly sampled four-phonon processes, after a fit of force constants to given forces (12 atoms, 810 three-phonon q-points): 11 min on 16 vCPUs (AMD EPYC).", "Together these used 25 vCPU-hours."]}}